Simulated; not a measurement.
{"formula": "AsS5F", "space_group": "P1", "property": "large polarons", "method": {"name": "r²SCAN+rVV10, by Fröhlich's model and Feynman's solution of it, from the band masses, the Born charges and the vibrations at Γ, with the response to a field in r²SCAN", "program": "dft", "known_error": "In our tests on six simple semiconductors and halides, the electrons' coupling lay within 20% of the value that follows from measurements in five (listed by Devreese, arXiv:cond-mat/0004497) and was half of it in CuCl (whose measured phonon we took from memory), and holes, edges of d or f bands and compounds of Pb, Bi or Po weren't tested."}, "notes": ["Spin–orbit coupling is left out. Where an edge is made of the levels of As, other than s levels, it can change that carrier's mass severalfold, and the other values change with the mass.", "Masses are in electron masses, at the polar phonons' energy from each band edge, and α is the Fröhlich coupling. The model leaves out short-range forces, which can trap a carrier whatever its α.", "Here k is in the reciprocal vectors of the cell that is given.", "The remaining notes are on the crystal's structure and ground state.", "The gap in r²SCAN+rVV10 is typically 20 to 30% too narrow, by our tests."], "caution": "Some of these results are doubtful; see the notes after them.", "values": {"electron_frohlich_coupling": 0.549, "electron_polaron_binding_meV": 15, "electron_polaron_mass_m_e": 0.73, "hole_frohlich_coupling": 0.563, "hole_polaron_binding_meV": 16, "hole_polaron_mass_m_e": 0.81, "mean_longitudinal_polar_phonon_meV": 29}, "structure": {"cell": {"a": 4.471, "b": 4.631, "c": 8.088, "alpha": 104.14, "beta": 88.26, "gamma": 100.81}, "sites": [["As", "1a", 0, 0, 0], ["S", "1a", 0.0301, 0.2191, 0.7771], ["S", "1a", 0.0584, 0.71, 0.3356], ["S", "1a", 0.3819, 0.7096, 0.5149], ["S", "1a", 0.6662, 0.4283, 0.3858], ["S", "1a", 0.7462, 0.5144, 0.869], ["F", "1a", 0.375, 0.9183, -0.0148]], "relaxed_in": "r²SCAN+rVV10", "starting_structure": "a calculated one from the Alexandria database"}, "ground_state": {"method": "r²SCAN+rVV10", "program": "dft", "energy_above_hull_meV_per_atom": 101, "magnetic_order": "none"}, "notes_on_the_results": {"notes": ["ε∞ is 5.39 and ε₀ is 6.27, and 1/ε∞ − 1/ε₀, as a mean over directions, is 0.0260. The longitudinal polar modes that screen most lie between 16 and 70 meV. One mean stands for them only roughly.", "Electrons, at the zone-boundary point k = (0.5, 0, −0.5): the conductivity mass is 0.66, and α uses ⟨√m⟩² = 0.75. Summed over the polar modes, α is 0.55, and with a mean phonon of 28 meV the length √(ħ/2mω) is 13.6 Å. The polaron is bound by 15.3 meV, and its mass is 0.73. By direction and band, the masses run from about 0.36 to 1.8 or more, so one mass stands for them only roughly.", "Holes, at the zone-boundary point k = (0.5, −0.5, 0): the conductivity mass is 0.71, and α uses ⟨√m⟩² = 0.87. Summed over the polar modes, α is 0.56, and with a mean phonon of 28 meV the length √(ħ/2mω) is 12.5 Å. The polaron is bound by 15.9 meV, and its mass is 0.81. With the band's anisotropy, the coupling is taken to add to the polaron's mass as α = 0.72 would in a round band. By direction and band, the masses run from about 0.34 to 2.6 or more, so one mass stands for them only roughly.", "With so narrow a calculated gap, ε∞ and a light band's mass can be far off, and the polarons' values with them."]}, "run_times": {"this_property": ["r²SCAN+rVV10 finite-difference Γ-point phonons with their ground state (7 atoms, 168 k-points): 2.3 min on 16 vCPUs (Intel Xeon).", "r²SCAN DFPT permittivity and Born charges with their ground state (7 atoms, 168 k-points, further k-points of its own for the field's response): 42 s on 16 vCPUs (Intel Xeon).", "r²SCAN+rVV10 single point with band energies, 2 runs (7 atoms, 75 k-points, bands at 189 k-points): 6 to 10 s each on 16 vCPUs (Intel Xeon).", "Together these used 53 vCPU-minutes."]}}